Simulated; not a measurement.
{"material": "amorphous Hf₀.₈Mg₀.₂O₁.₈ on monolayer MoS₂", "family": "amorphous insulators on monolayer channels", "design": {"channel": "MoS2", "host": "Hf", "guest": "Mg", "share": 0.2, "nitrogen": 0}, "what": "one periodic stack of amorphous Hf₀.₈Mg₀.₂O₁.₈ and monolayer MoS₂, with two interfaces", "formula": "Hf32Mg8Mo12H8O76S24", "method": "A stack is periodic, with one perfect trigonal prismatic sheet of 12 formula units between the two faces of a film of the insulator. The film was melted and quenched alone by the learned potential PET-MAD, with every mass set to 25 u, and four hydrogens on each face, which extra anions balance (two H₂O in an oxide). Restraints kept it within 21 Å, the anions apart, and each hydrogen on an anion near its face. That potential, with D3's dispersion, laid the sheet on the film and set the stack's height. Then r²SCAN+rVV10 relaxed its atoms for up to about eight steps at Γ, and r²SCAN at one other k-point lined up the sheet and the film's middle by the potentials at their atoms. The insulator's edges are medians over 6 cells of the glass alone, which PET-MAD quenched and r²SCAN relaxed. They are from PBE0 with 1/ε∞ of exact exchange, in one snapshot of PET-MAD's zero-point and 300 K vibrations. The sheet is cut from the 2H crystal, as r²SCAN+rVV10 relaxes that. Its edges are the free sheet's in HSE06, each moved as spin–orbit coupling moves r²SCAN's. The code is our DFT code, but for the crystal, the spin–orbit shifts and the glass's ε∞, which are VASP's.", "check_against_measurements": {"summary": "This method failed its check, against 20 barriers for holes by photoemission on MoS₂ and WS₂ of one or more layers. A change of insulator was 1.31 eV off (root mean square), where 0.5 was allowed and predicting no change gives 1.28. The values were 1.0 eV off, and the worst, one each of TiO₂ and ZnO, 2.5 eV. Three changes of channel on silica were 0.95 eV off, against 0.57. Six conduction edges by internal photoemission were from 0.4 eV too low to 1.4 eV too high. These figures are from before hydrogen was tethered to the anions in the melt. The channel's gap, which the barrier for electrons subtracts, is unchecked, as are the density, the permittivity and the bonds.", "properties": {}}, "caveats": ["The barriers rest on the dipoles of the film's faces, which the potential and the assumed amount of hydrogen set, and the standard errors leave that out. The potential feels no long-range field, and nothing keeps a film unpolarised. So a stack's barriers are for the film's middle, between faces whose own can differ by 2 eV. An insulator that is grown on a sheet may meet it quite differently, and its screening of the sheet's gap isn't included.", "A stack has a gap if r²SCAN gives it over 0.3 eV at its one k-point. The others are averaged in, and the mean is unsound if they are the majority.", "By our own rule, a cell is partly crystallised if its cations' strongest Bragg peak is over half a perfect crystal's. Glassy ones have 0.15 to 0.4 of it, and some lie between.", "The hybrid's gaps of these glasses can miss those of real films by about 2 eV either way. Silica's is 9.9 eV against a measured 8.9 (Afanas'ev and Stesmans, 2000).", "The quick quench leaves defects in some films, such as molecules of water, or silicon with under four anions."], "against_photoemission": "This very pair wasn't compared. In the check's HfO₂ on multilayer MoS₂, the barrier for holes is 0.19 eV above the median of 2 series of measurements (whose values span 0.2 eV). This design may miss by another amount.", "this_stack": {"electron_barrier_ev": 2.799, "hole_barrier_ev": 1.301, "r2scan_gap_at_one_k_point_ev": 2.098}, "mean_of_all_stacks": {"electron_barrier_ev": 2.757, "hole_barrier_ev": 1.343, "percent_with_a_gap": 100.0}, "partly_crystallised": false, "strongest_bragg_peak_of_the_cations": 0.231, "closest_pair_across_without_hydrogen": {"atoms": "S–O", "angstrom": 2.88}, "hydrogens_on_no_anion": 0, "oxygens_with_two_or_more_hydrogens": 1, "quench_ps": 14.7, "structure_from_learned_potential": {"lattice_angstrom": [[11.0, 0.0, 0.0], [-5.5, 9.526, 0.0], [0.0, 0.0, 25.117]], "sites_fractional": [["Mo", 0.1631, 0.6483, 0.0675], ["S", 0.8296, 0.3153, 0.0061], ["S", 0.8325, 0.3186, 0.1296], ["Mo", 0.3303, 0.9828, 0.0685], ["S", 0.9974, 0.6492, 0.0058], ["S", 0.9978, 0.6489, 0.1297], ["Mo", 0.1631, 0.1485, 0.0675], ["S", 0.8306, 0.8154, 0.0059], ["S", 0.83, 0.8145, 0.1298], ["Mo", 0.3305, 0.4835, 0.067], ["S", 0.9967, 0.149, 0.0058], ["S", 0.9975, 0.1499, 0.1297], ["Mo", 0.4966, 0.8137, 0.0675], ["S", 0.1635, 0.4828, 0.0054], ["S", 0.1649, 0.4834, 0.1294], ["Mo", 0.4987, 0.3162, 0.068], ["S", 0.1643, 0.982, 0.0061], ["S", 0.1631, 0.9828, 0.13], ["Mo", 0.6635, 0.6483, 0.0675], ["S", 0.3312, 0.3156, 0.0058], ["S", 0.3308, 0.317, 0.1279], ["Mo", 0.8313, 0.9817, 0.0679], ["S", 0.4977, 0.6489, 0.0053], ["S", 0.4968, 0.6476, 0.1292], ["Mo", 0.6642, 0.1495, 0.0688], ["S", 0.3305, 0.8166, 0.0061], ["S", 0.3295, 0.815, 0.129], ["Mo", 0.8314, 0.4833, 0.0676], ["S", 0.4969, 0.1483, 0.0074], ["S", 0.497, 0.1497, 0.1306], ["Mo", 0.9972, 0.8148, 0.068], ["S", 0.6643, 0.4821, 0.0058], ["S", 0.6654, 0.4839, 0.1297], ["Mo", 0.9976, 0.3167, 0.0677], ["S", 0.6644, 0.9832, 0.0066], ["S", 0.6632, 0.9787, 0.1292], ["O", 0.4182, 0.3748, 0.3709], ["O", 0.4299, 0.9568, 0.4021], ["O", 0.2279, 0.5557, 0.6875], ["O", 0.0307, 0.4709, 0.463], ["O", 0.229, 0.4742, 0.312], ["Hf", 0.4703, 0.79, 0.5883], ["Hf", 0.2031, 0.9114, 0.606], ["O", 0.0411, 0.6885, 0.581], ["Hf", 0.6401, 0.127, 0.5432], ["Hf", 0.5777, 0.2293, 0.8243], ["Mg", 0.6547, 0.9401, 0.2468], ["O", 0.0083, 0.6519, 0.3852], ["Mg", 0.3365, 0.6758, 0.2952], ["O", 0.3771, 0.4769, 0.4604], ["Hf", 0.6044, 0.3983, 0.3469], ["O", 0.9919, 0.8936, 0.6265], ["Mg", 0.9458, 0.9126, 0.299], ["Hf", 0.1125, 0.6272, 0.514], ["O", 0.5578, 0.2545, 0.4105], ["O", 0.4388, 0.587, 0.6016], ["O", 0.4089, 0.3582, 0.5369], ["O", 0.2439, 0.802, 0.4751], ["O", 0.5059, 0.8156, 0.7791], ["O", 0.556, 0.8276, 0.6746], ["Mg", 0.114, 0.1367, 0.6543], ["O", 0.2971, 0.6633, 0.4022], ["Hf", 0.9072, 0.7715, 0.5554], ["O", 0.8559, 0.2657, 0.3725], ["O", 0.6166, 0.8395, 0.4289], ["Hf", 0.9879, 0.6315, 0.3038], ["O", 0.5598, 0.909, 0.5182], ["Hf", 0.9664, 0.2797, 0.4385], ["O", 0.6057, 0.001, 0.6075], ["Hf", 0.6185, 0.7465, 0.7463], ["O", 0.1162, 0.7795, 0.6768], ["O", 0.3993, 0.0299, 0.7062], ["O", 0.6637, 0.5192, 0.4282], ["O", 0.6399, 0.2441, 0.3192], ["Hf", 0.4481, 0.2414, 0.5875], ["O", 0.5259, 0.8975, 0.8871], ["O", 0.926, 0.4506, 0.2695], ["O", 0.2024, 0.7453, 0.3113], ["Hf", 0.1071, 0.0797, 0.411], ["O", 0.6786, 0.3538, 0.746], ["O", 0.9617, 0.1893, 0.2738], ["Hf", 0.5279, 0.9658, 0.7279], ["O", 0.2749, 0.1104, 0.6349], ["O", 0.8331, 0.3095, 0.5511], ["O", 0.9252, 0.4288, 0.6626], ["O", 0.5656, 0.1669, 0.8972], ["O", 0.1991, 0.3261, 0.6067], ["Hf", 0.8577, 0.6841, 0.4205], ["O", 0.5744, 0.4605, 0.2708], ["O", 0.7217, 0.1084, 0.6975], ["O", 0.9576, 0.707, 0.7711], ["O", 0.5089, 0.5743, 0.7058], ["O", 0.7458, 0.8378, 0.2753], ["O", 0.2845, 0.1649, 0.454], ["O", 0.828, 0.0701, 0.5532], ["O", 0.5855, 0.2845, 0.5159], ["Hf", 0.7359, 0.2903, 0.6816], ["Mg", 0.7339, 0.6526, 0.2642], ["Hf", 0.4712, 0.3469, 0.4592], ["O", 0.3352, 0.6562, 0.5219], ["O", 0.1059, 0.076, 0.3318], ["O", 0.4921, 0.6604, 0.3384], ["O", 0.8047, 0.8824, 0.7086], ["Hf", 0.6218, 0.1209, 0.3895], ["Hf", 0.8251, 0.2552, 0.2916], ["O", 0.9461, 0.7564, 0.2623], ["Hf", 0.308, 0.1381, 0.731], ["O", 0.9344, 0.0722, 0.4428], ["O", 0.6744, 0.6554, 0.8007], ["Hf", 0.9669, 0.8201, 0.7065], ["O", 0.7156, 0.7973, 0.5946], ["O", 0.738, 0.4372, 0.8436], ["Hf", 0.3334, 0.5042, 0.3843], ["O", 0.8523, 0.8377, 0.3737], ["Hf", 0.2238, 0.7992, 0.3907], ["O", 0.2493, 0.2781, 0.7103], ["Hf", 0.1491, 0.2679, 0.3016], ["Hf", 0.6332, 0.5964, 0.6338], ["Hf", 0.3228, 0.452, 0.6697], ["O", 0.1074, 0.0102, 0.7304], ["Mg", 0.2638, 0.989, 0.4869], ["Hf", 0.7676, 0.5592, 0.7742], ["Hf", 0.7591, 0.9464, 0.4864], ["O", 0.4589, 0.7992, 0.2408], ["O", 0.299, 0.7872, 0.6104], ["O", 0.3913, 0.0422, 0.5545], ["Mg", 0.7764, 0.4487, 0.5301], ["O", 0.7466, 0.5715, 0.578], ["O", 0.3966, 0.2016, 0.8001], ["O", 0.9499, 0.1528, 0.6437], ["O", 0.1342, 0.2957, 0.3916], ["O", 0.0941, 0.2941, 0.5099], ["O", 0.1109, 0.9248, 0.5376], ["O", 0.7311, 0.135, 0.4614], ["O", 0.6217, 0.2447, 0.6163], ["O", 0.772, 0.6238, 0.6931], ["O", 0.9205, 0.6315, 0.4927], ["O", 0.6691, 0.007, 0.3305], ["O", 0.7851, 0.5778, 0.3355], ["O", 0.8285, 0.8072, 0.4871], ["Hf", 0.9876, 0.2746, 0.578], ["Mg", 0.4278, 0.7928, 0.4605], ["Hf", 0.2907, 0.4549, 0.537], ["O", 0.4902, 0.3922, 0.6416], ["O", 0.6006, 0.0871, 0.7912], ["Hf", 0.107, 0.6037, 0.6466], ["O", 0.2846, 0.2786, 0.2486], ["O", 0.7039, 0.1324, 0.2291], ["O", 0.1165, 0.4978, 0.576], ["O", 0.1207, 0.9077, 0.4177], ["Hf", 0.6693, 0.8323, 0.3538], ["Hf", 0.7636, 0.9744, 0.6419], ["H", 0.4795, 0.4101, 0.2563], ["H", 0.4096, 0.8119, 0.2116], ["H", 0.2802, 0.2607, 0.2109], ["H", 0.6279, 0.1452, 0.2171], ["H", 0.7521, 0.468, 0.8801], ["H", 0.5215, 0.8776, 0.849], ["H", 0.4813, 0.8074, 0.904], ["H", 0.5505, 0.0724, 0.9025]]}, "structure_after_r2scan": {"lattice_angstrom": [[11.0, 0.0, 0.0], [-5.5, 9.526, 0.0], [0.0, 0.0, 25.117]], "sites_fractional": [["Mo", 0.1595, 0.6117, 0.0672], ["S", 0.8263, 0.2784, 0.0049], ["S", 0.8293, 0.282, 0.1289], ["Mo", 0.3265, 0.9463, 0.068], ["S", 0.9941, 0.6136, 0.0049], ["S", 0.9934, 0.612, 0.1297], ["Mo", 0.16, 0.1122, 0.067], ["S", 0.8274, 0.7798, 0.0055], ["S", 0.8264, 0.7782, 0.1301], ["Mo", 0.3274, 0.4465, 0.067], ["S", 0.9929, 0.1119, 0.0052], ["S", 0.9946, 0.1135, 0.1297], ["Mo", 0.4942, 0.7791, 0.0677], ["S", 0.1604, 0.446, 0.0049], ["S", 0.1607, 0.4458, 0.1295], ["Mo", 0.4945, 0.2789, 0.067], ["S", 0.1602, 0.9454, 0.0053], ["S", 0.1596, 0.9463, 0.13], ["Mo", 0.6602, 0.6126, 0.0672], ["S", 0.3275, 0.2791, 0.0048], ["S", 0.328, 0.2792, 0.128], ["Mo", 0.8273, 0.9459, 0.068], ["S", 0.4942, 0.6137, 0.005], ["S", 0.4936, 0.6119, 0.1298], ["Mo", 0.6608, 0.1128, 0.0681], ["S", 0.3272, 0.7798, 0.0056], ["S", 0.3256, 0.7784, 0.129], ["Mo", 0.8277, 0.4466, 0.0668], ["S", 0.4932, 0.1109, 0.0062], ["S", 0.4938, 0.1133, 0.13], ["Mo", 0.9936, 0.7792, 0.0678], ["S", 0.6605, 0.446, 0.0047], ["S", 0.6612, 0.4461, 0.1292], ["Mo", 0.9941, 0.2795, 0.0671], ["S", 0.6612, 0.9465, 0.0059], ["S", 0.6605, 0.945, 0.1303], ["O", 0.4182, 0.3832, 0.3712], ["O", 0.4315, 0.9748, 0.4041], ["O", 0.2261, 0.563, 0.6891], ["O", 0.0523, 0.4875, 0.4591], ["O", 0.2274, 0.4844, 0.3138], ["Hf", 0.4749, 0.7988, 0.5864], ["Hf", 0.2103, 0.9212, 0.6059], ["O", 0.0449, 0.6971, 0.5799], ["Hf", 0.64, 0.1367, 0.5433], ["Hf", 0.5801, 0.2435, 0.8224], ["Mg", 0.653, 0.9507, 0.2512], ["O", 0.0118, 0.6648, 0.3852], ["Mg", 0.339, 0.6895, 0.302], ["O", 0.3758, 0.4861, 0.4612], ["Hf", 0.6054, 0.4096, 0.348], ["O", 0.9861, 0.8958, 0.6243], ["Mg", 0.9494, 0.9262, 0.299], ["Hf", 0.1175, 0.6366, 0.5126], ["O", 0.5653, 0.2706, 0.4117], ["O", 0.4341, 0.5925, 0.6019], ["O", 0.407, 0.3672, 0.5377], ["O", 0.2457, 0.8097, 0.4733], ["O", 0.5053, 0.829, 0.7801], ["O", 0.5554, 0.8417, 0.6767], ["Mg", 0.1151, 0.1484, 0.6551], ["O", 0.3115, 0.6851, 0.3958], ["Hf", 0.9175, 0.7804, 0.5537], ["O", 0.8589, 0.277, 0.3729], ["O", 0.6218, 0.8486, 0.4306], ["Hf", 0.99, 0.6437, 0.3039], ["O", 0.5614, 0.9227, 0.5172], ["Hf", 0.9667, 0.289, 0.4403], ["O", 0.6017, 0.0102, 0.6075], ["Hf", 0.6165, 0.7591, 0.7464], ["O", 0.1136, 0.7845, 0.6759], ["O", 0.3912, 0.0307, 0.7035], ["O", 0.664, 0.5332, 0.4281], ["O", 0.6405, 0.2543, 0.3197], ["Hf", 0.4495, 0.2528, 0.5879], ["O", 0.5183, 0.9085, 0.8859], ["O", 0.9279, 0.4622, 0.2697], ["O", 0.2033, 0.7616, 0.3105], ["Hf", 0.1092, 0.092, 0.4115], ["O", 0.6817, 0.3657, 0.7452], ["O", 0.958, 0.1968, 0.2745], ["Hf", 0.5257, 0.9769, 0.7279], ["O", 0.2753, 0.1202, 0.634], ["O", 0.837, 0.3226, 0.5473], ["O", 0.9307, 0.4263, 0.6556], ["O", 0.5718, 0.1864, 0.8967], ["O", 0.1967, 0.3353, 0.6081], ["Hf", 0.8601, 0.6948, 0.4205], ["O", 0.5769, 0.4698, 0.2705], ["O", 0.7196, 0.1211, 0.6965], ["O", 0.9548, 0.7207, 0.7712], ["O", 0.511, 0.5886, 0.7047], ["O", 0.7482, 0.85, 0.2762], ["O", 0.2879, 0.177, 0.4538], ["O", 0.8263, 0.0826, 0.555], ["O", 0.5855, 0.2968, 0.5163], ["Hf", 0.7405, 0.3041, 0.6806], ["Mg", 0.7342, 0.6638, 0.2666], ["Hf", 0.4729, 0.3585, 0.4603], ["O", 0.341, 0.6684, 0.5206], ["O", 0.1108, 0.0898, 0.3318], ["O", 0.5015, 0.6644, 0.3403], ["O", 0.8022, 0.8877, 0.707], ["Hf", 0.6248, 0.134, 0.3904], ["Hf", 0.8259, 0.2681, 0.2926], ["O", 0.9471, 0.7672, 0.2624], ["Hf", 0.3071, 0.1452, 0.7298], ["O", 0.9365, 0.0819, 0.4446], ["O", 0.6694, 0.6638, 0.8002], ["Hf", 0.9658, 0.8276, 0.7048], ["O", 0.6948, 0.8066, 0.5936], ["O", 0.7386, 0.4516, 0.8427], ["Hf", 0.3339, 0.5117, 0.3855], ["O", 0.8581, 0.8508, 0.3739], ["Hf", 0.2267, 0.8144, 0.3898], ["O", 0.2548, 0.2892, 0.7107], ["Hf", 0.1462, 0.2789, 0.3023], ["Hf", 0.6331, 0.6088, 0.6329], ["Hf", 0.3233, 0.4623, 0.6701], ["O", 0.1061, 0.0195, 0.7273], ["Mg", 0.2719, 0.0012, 0.4858], ["Hf", 0.7658, 0.5718, 0.7734], ["Hf", 0.7621, 0.9565, 0.4885], ["O", 0.4584, 0.8071, 0.2446], ["O", 0.3007, 0.7934, 0.6103], ["O", 0.3973, 0.0535, 0.5547], ["Mg", 0.7761, 0.4592, 0.5308], ["O", 0.7496, 0.5868, 0.5775], ["O", 0.3947, 0.2053, 0.7994], ["O", 0.9489, 0.16, 0.645], ["O", 0.1348, 0.3041, 0.3924], ["O", 0.0905, 0.3015, 0.5118], ["O", 0.1202, 0.9345, 0.5372], ["O", 0.7345, 0.1452, 0.4614], ["O", 0.6266, 0.2581, 0.6157], ["O", 0.7726, 0.6297, 0.6917], ["O", 0.9237, 0.6369, 0.4915], ["O", 0.667, 0.0143, 0.3326], ["O", 0.7874, 0.5891, 0.3362], ["O", 0.8347, 0.8184, 0.4873], ["Hf", 0.9867, 0.2879, 0.5807], ["Mg", 0.4317, 0.8056, 0.459], ["Hf", 0.2887, 0.4637, 0.5373], ["O", 0.4934, 0.4039, 0.6415], ["O", 0.6029, 0.1015, 0.7903], ["Hf", 0.1122, 0.6135, 0.6454], ["O", 0.2831, 0.3003, 0.2473], ["O", 0.6986, 0.1402, 0.2306], ["O", 0.1242, 0.5106, 0.5747], ["O", 0.1246, 0.921, 0.4173], ["Hf", 0.6727, 0.8415, 0.3555], ["Hf", 0.7603, 0.9858, 0.6421], ["H", 0.4807, 0.4282, 0.2576], ["H", 0.4052, 0.8173, 0.2163], ["H", 0.2916, 0.2373, 0.2228], ["H", 0.6181, 0.1511, 0.2244], ["H", 0.7537, 0.4809, 0.8793], ["H", 0.5211, 0.8895, 0.848], ["H", 0.4489, 0.8197, 0.9003], ["H", 0.5531, 0.0898, 0.8998]]}, "definitions": "The barrier for holes is the channel's valence edge less the insulator's, and that for electrons is the insulator's conduction edge less the channel's. By our own rule, the glass's valence edge passes over one filled level for every 20 anions, which in oxides usually puts it 0.2 to 0.7 eV under the highest, and with nitrogen can put it further. Its conduction edge passes over up to as many empty levels that are spread over fewer than ten atoms.", "run_times": ["r²SCAN and HSE06 on the channel in our DFT code, 2 runs (3 to 12 atoms): 8 to 30 s each on 16 vCPUs (AMD EPYC, Intel Xeon).", "melt, quench and vibrations of the glass with PET-MAD, 6 runs (98 atoms): 1,162 to 2,651 s each on 4 vCPUs (AMD EPYC, Intel Xeon).", "r²SCAN relaxation of the glass in our DFT code, 6 runs (98 atoms): 187 to 298 s each on 16 vCPUs (AMD EPYC).", "levels of the glass in our DFT code, once with HSE06 and twice with dielectric-dependent PBE0, 6 runs (98 atoms): 358 to 426 s each on 16 vCPUs (AMD EPYC).", "melt and quench of the film with PET-MAD, 16 runs (124 atoms): 1,850 to 2,844 s each on 4 vCPUs (AMD EPYC).", "relaxation of the sheet on the film with PET-MAD and D3, 16 runs (160 atoms): 450 to 684 s each on 4 vCPUs (AMD EPYC).", "r²SCAN+rVV10 relaxation of the stack in our DFT code, 16 runs (160 atoms): 81 to 270 s each on 16 vCPUs (AMD EPYC, Intel Xeon)."]}